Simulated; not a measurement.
{"formula": "Hf3Nb2B6", "space_group": "Cmmm", "property": "optical response and colour of a metal", "method": {"name": "r²SCAN", "program": "dft", "known_error": "In our tests on 21 metals, its reflectance near 633 nm missed the measured one by 4 percentage points in the median, but by 19 to 28 in copper, TiN and AuAl₂, and in an earlier test by 38 in VN."}, "notes": ["The spectrum is that of independent particles, without local fields or spin–orbit coupling. The free electrons' damping isn't calculated, but taken as 0.1 eV. The transitions between bands are smeared by 0.1 eV, and their lifetimes, which would smooth peaks and dips, are left out.", "A reflectance is a flat surface's at normal incidence, and the colour is that of its mirror reflection in daylight. They and ε are means over polarisations. The film is free-standing and has that mean ε, and the sunlight is AM1.5G. The sphere is far smaller than the wavelength, and a value for a range is a mean over photon energy.", "The lowest plasmon is taken as the first energy at which ε₁ rises through zero with an ε₂ under 2, or under 5 if that zero is sharp. The strongest peak of energy loss can lie far higher. Over 8 eV ε₁ often grazes zero, so the plasmon can be many eV wide, and another zero could have counted. Its energy hasn't been tested against measurement."], "structure": {"cell": {"a": 3.167, "b": 23.418, "c": 3.415}, "sites": [["Hf", "2a", 0, 0, 0], ["Hf", "4j", 0, 0.1927, 0.5], ["Nb", "4i", 0, 0.3883, 0], ["B", "4i", 0, 0.2708, 0], ["B", "4j", 0, 0.0806, 0.5], ["B", "4j", 0, 0.4605, 0.5]], "relaxed_in": "r²SCAN", "starting_structure": "a calculated one, made by putting other elements into a structure from the Materials Project or the Crystallography Open Database and relaxing it with the learned potential PET-OMat"}, "values": {"unscreened_plasma_energy_of_free_electrons_eV": 4.32, "least_unscreened_plasma_energy_over_polarisations_eV": 2.93, "polarisation_of_plasmon_and_onset": "along a", "lowest_plasmon_eV": 21.48, "interband_onset_eV": null, "reflectance_percent": {"450 nm": 43, "550 nm": 50, "633 nm": 49, "650 nm": 49}, "permittivity_at_633_nm": {"ε1": 7.5, "ε2": 20}, "interband_ε2": {"0.5 eV": 43, "0.75 eV": 31, "1 eV": 18, "1.25 eV": 16, "1.5 eV": 17, "2 eV": 20, "3 eV": 15, "5 eV": 11}, "colour_CIELAB": {"L*": 75, "a*": 0, "b*": 6, "C*": 6}, "sunlight_absorbed_by_an_opaque_piece_percent": 47, "daylight_through_a_10_nm_film_percent": 25, "width_of_hyperbolic_range_eV": 0.0, "absorption_of_a_small_sphere_in_water_um2_per_um3": {"400 to 700 nm": 13, "700 to 1350 nm": 6.0}, "mean_interband_ε2_from_800_to_2500_nm": 23}, "ground_state": {"method": "r²SCAN", "program": "dft", "energy_above_hull_meV_per_atom": 9, "magnetic_order": "none"}, "notes_on_the_results": {"notes": ["The free electrons' plasma energy is 4.32 eV (6.1 along a, 2.9 along b and 3.2 along c). The plasmon is given for light polarised along a, where the crystal conducts best. That polarisation's ε₁ first rises through zero at 1.60 eV, but with an ε₂ of 15 that is too damped to count as a plasmon. The lowest zero that is sharp, or has little loss, is the plasmon at 21.48 eV.", "For light polarised along a, the ε₂ of the transitions between bands is already over 1 at 0.3 eV, the lowest energy that is looked at, so no onset is given. A clear window, in which it stays under 1 just above the plasmon, is looked for only where the plasmon lies under 5 eV.", "At 633 nm, depending on the polarisation, it reflects 48% along a, 51% along b and 49% along c, a contrast of 3 points.", "The absorption of a small sphere of it in water has no strong, clear peak between 0.5 and 5 eV, but rises to 44 μm² per μm³ by 5 eV. The sphere's plasmon needs ε₁ near −3.5 and a small ε₂.", "From 5.52 eV to 6.98 eV, ε₁ is negative for one polarisation and positive for another, and that is the widest of several such stretches. But to count as hyperbolic it has to be larger in size than ε₂ in both, and no such range is 0.05 eV wide. Within that stretch it comes nearest at 6.20 eV, where ε is 2.1 + 7.2i along a, 0.62 + 8.3i along b and −1.4 + 8.6i along c."]}, "run_times": {"this_property": ["r²SCAN single point with independent-particle optics (11 atoms, 585 k-points, 129 bands, k·p interpolation between the k-points): 2.5 min on 4 vCPUs (AMD EPYC)."]}}